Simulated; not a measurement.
{"formula": "K2BeSnSe4", "space_group": "I-4", "property": "relaxed structure and formation energy", "method": {"name": "r²SCAN+rVV10", "program": "dft"}, "notes": ["A learned potential took the relaxation's first steps, and DFT finished it. No distortion of lower symmetry was looked for, except any that an order of spins or orbitals brings, so the crystal may be unstable against one.", "The values with spin–orbit coupling rest on a further run, with no atom moved. All the others leave it out.", "The hull is built from a list of measured and predicted phases of these elements, in the same method. Most of those were relaxed by a learned potential and then loosely by DFT, which in a few left the potential's cell as it was.", "A label such as K1 counts that element's sites, in the structure's order.", "The formation energy is relative to bcc K, hcp Be, grey Sn and trigonal Se.", "Our list of phases has no other structure of this formula, so none was compared.", "The gap in r²SCAN+rVV10 is typically 20 to 30% too narrow, by our tests."], "structure": {"cell": {"a": 7.242, "c": 8.482}, "sites": [["K", "2a", 0, 0, 0], ["K", "2c", 0, 0.5, 0.25], ["Be", "2b", 0, 0, 0.5], ["Sn", "2d", 0, 0.5, 0.75], ["Se", "8g", 0.159, 0.236, 0.6053]], "relaxed_in": "r²SCAN+rVV10", "before_relaxation": {"source": "a calculated one from the Alexandria database", "space_group": "I-4", "cell": {"a": 7.299, "c": 8.89}, "sites": [["K", "2a", 0, 0, 0], ["K", "2c", 0, 0.5, 0.25], ["Be", "2b", 0, 0, 0.5], ["Sn", "2d", 0, 0.5, 0.75], ["Se", "8g", 0.1557, 0.235, 0.6047]]}}, "values": {"formation_energy_eV_per_atom": -0.998, "energy_above_hull_meV_per_atom": 27, "cohesive_energy_eV_per_atom": 3.5, "band_gap_eV": 2.17, "gap_is_direct": true, "least_direct_gap_eV": 2.17, "density_g_per_cm3": 3.9, "volume_Å3_per_atom": 27.8, "magnetic_order": "none", "formation_energy_with_spin_orbit_eV_per_atom": -0.996, "band_gap_with_spin_orbit_eV": 2.14, "least_direct_gap_with_spin_orbit_eV": 2.14, "dimensions_of_bonding": 3, "is_polar": false, "nearest_neighbours_Å": {"Be–Se": 2.25, "Sn–Se": 2.55, "K–Se": 3.24}, "neighbours": {"K1": "8 Se (4 at 3.25 and 4 at 3.93 Å)", "K2": "8 Se (4 at 3.24 and 4 at 3.75 Å)", "Be": "4 Se at 2.25 Å [BeSe₄, with angles of 99 and 133°]", "Sn": "4 Se at 2.55 Å [SnSe₄ tetrahedron, angles 103 to 122°]", "Se": "1 Be at 2.25 Å, 1 Sn at 2.55 Å and 4 K (2 at 3.24 to 3.25 and 2 at 3.75 to 3.93 Å)"}, "lowest_mixture_of_other_formulas": [{"formula": "K2SnSe3", "space_group": "Cmce", "share_of_atoms": 0.75, "formation_energy_eV_per_atom": -1.053, "structure_is_by_analogy": true}, {"formula": "BeSe", "space_group": "F-43m", "share_of_atoms": 0.25, "formation_energy_eV_per_atom": -0.943, "structure_is_from": "the Materials Project"}], "energy_above_that_mixture_meV_per_atom": 27}, "notes_on_the_results": {"notes": ["Through its 4 Se, Be shares corners with 4 Sn. Through its 4 Se, Sn shares corners with 4 Be. That count leaves out K.", "No moments survive from a start with parallel spins.", "The band gap is direct, at Γ."], "on_the_method": {"known_error": "On compounds with a large volume per atom in our tests, it missed measured formation enthalpies by 0.06 eV per atom and volumes by 1.7% on average. Its competing phases and elements may have used any of our builds. Put on one zero, their energies agreed within 0.13 meV per atom in nine of ten, but about one magnetic run in fifty ended in another state."}}, "run_times": {"relaxation_and_ground_state": ["The learned potential PET-MAD, first guess at the structure, which DFT may not use (8 atoms): 13 s on 4 vCPUs (Intel Xeon).", "r²SCAN+rVV10 single point, 3 runs (8 atoms): from 8 s (3×3×3 k-mesh) to 16 s (4×4×4 k-mesh, spin-polarised) on 4 vCPUs (Intel Xeon), summing to 37 s.", "r²SCAN+rVV10 relaxation (8 atoms, 4×4×4 k-mesh, 5 steps): 21 s on 4 vCPUs (Intel Xeon).", "r²SCAN+rVV10 single point with band energies, 2 runs (8 atoms, 4×4×4 k-mesh): 8 s (bands at 3 k-points) and 14 s (bands at 42 k-points) on 4 vCPUs (Intel Xeon).", "r²SCAN+rVV10+SOC single point with band energies (8 atoms, 3×3×3 k-mesh, bands at 9 k-points): 8 s on 16 vCPUs (Intel Xeon).", "Together these used 8.3 vCPU-minutes."]}}